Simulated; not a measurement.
{"material": "amorphous SiO₂/largely crystalline HfO₂ with an oxide layer of 50% Ca and 50% Sm", "family": "dipole layers between amorphous silica and largely crystalline hafnia", "design": {"dopant": "Sm", "codopant": "Ca", "share": 50}, "added_cations_1e14_per_cm2": {"Ca": 3.63, "Sm": 3.63}, "method": "Learned potentials made this structure. NEP89 quenched the two films, and PET-MAD relaxed them, and then, with every mass set to 25 u, melted the middle of the stack at 5000 K, held it at 3200 K for 4.5 ps, cooled it to 1400 K in 9 ps and then to 100 K, and relaxed it. r²SCAN in our DFT code at 500 eV (PAW, Γ point, dipole correction) then relaxed it for up to 12 steps, towards 0.12 eV/Å. Atoms tagged 0 stayed where the potentials put them, and those tagged 2 moved as one body. The undoped stacks' and crystalline oxides' values were calculated beforehand in our DFT code, with the same PAW files. A threshold shift is the vacuum step of a blank, which is the same stack with a layer of HfO₂, less this stack's. The learned potential is poor for open 4f shells, so it melted Y in place of Sm, and only the DFT relaxation tells the two apart. There Sm is trivalent, with its 4f electrons held in the core, so their levels are left out of the gap.", "check_against_measurements": "This method missed its check: for six elements, differences between mean shifts were 0.32 V off, where 0.25 was allowed and predicting no change gives 0.44. That supports a large change's direction, and not its size. The other quantities are unchecked. No measured shift was compared for Ca. No measured shift was compared for Sm.", "limits": "There is no silicon channel, gate metal or fixed charge, and the layer was put at the interface by hand. The potentials have no explicit long-range electrostatics. PET-MAD's energies favour large dipoles more than r²SCAN's do, so it probably exaggerates differences between layers. The slab's free faces can set its gap. The melt's height is fixed by an assumed volume for each oxide, which the added thickness mostly repeats.", "note": "This is one small glass. Its step scatters from glass to glass by 0.6 to 1.2 V, depending on the layer, so only the mean of many is a prediction. A state's shares are as our DFT code divides it among the atoms, and another division would give other shares.", "caution": "Some of these results are doubtful; see the notes after them.", "zero_of_the_shifts": "The blank only adds HfO₂ to HfO₂, which should shift nothing, yet its vacuum step lies 0.26 ± 0.05 V from that of the stack with no layer, for an unknown cause. So the zero of these shifts is unsure by about that much, and those from the blank were mostly more negative than the measured ones.", "threshold_shift_of_all_cells_V": {"mean": -0.645, "standard_error": 0.078, "cells": 128, "mean_from_the_stack_with_no_layer": -0.38}, "r2SCAN": {"vacuum_step_hafnia_less_silica_eV": -0.851, "slab_gap_eV": 3.816, "highest_filled_state_shares": {"O": 0.93, "Si": 0.0, "Hf": 0.05, "Ca": 0.0, "Sm": 0.02}, "lowest_empty_state_shares": {"O": 0.39, "Si": 0.0, "Hf": 0.6, "Ca": 0.0, "Sm": 0.0}, "threshold_shift_V": -0.444, "largest_force_left_eV_per_angstrom": 0.065, "dopants": {"Ca": {"effective_coordination_number": 5.28, "oxygen_bond_angstrom": 2.37, "share_of_its_oxygens_on_Si": 0.4, "share_of_its_oxygens_on_Hf": 0.65}, "Sm": {"effective_coordination_number": 5.04, "oxygen_bond_angstrom": 2.309, "share_of_its_oxygens_on_Si": 0.62, "share_of_its_oxygens_on_Hf": 0.52}}, "Si_O_Si_bridges": 41, "oxygens_on_one_Si": 14, "O_O_bonds": 0}, "structure_from_the_learned_potentials": {"cell_angstrom": [10.5, 10.5, 29.0], "elements": "O O Si O O O O Si O O O Si O O O Si O Si Si O O O O O O O Si O Si Si O O O Si O O Si O Si O Si O O O O Si O O Si O Si O O O O Si O O Si O O Si Si O O Si Si O Si Si O O O O Hf O O O O O O O O O Hf Hf O Hf Hf O O Hf O Hf O O O Hf O Hf Hf O O O O O O Hf Hf O O O Hf Hf O O Hf O Hf O O Hf O O O Hf O O O O Hf Hf O Hf O O O Hf O O O O Hf Hf O O Ca O Ca Sm Ca O O O Ca O O Sm Sm O O Sm", "tags": "100010011000011001001011001001101010111110011001111100111000010011110011221211122212221211122112112121212221221112121211222212211112221121112121111111111111111111", "positions_angstrom": [[6.365, 9.26, 10.036], [10.329, 9.98, 5.65], [3.38, 1.358, 6.353], [6.757, 5.049, 8.546], [7.891, 0.904, 15.387], [6.169, 8.656, 5.849], [4.841, 9.188, 8.032], [2.796, 10.152, 13.758], [5.109, 7.66, 12.197], [3.032, 5.545, 5.424], [8.821, 7.913, 5.726], [7.364, 7.682, 6.393], [7.902, 3.769, 6.578], [8.595, 5.044, 12.436], [3.611, 9.623, 10.254], [0.332, 0.782, 6.468], [10.494, 8.426, 7.758], [3.913, 2.175, 9.424], [10.331, 9.633, 8.847], [9.469, 2.91, 8.574], [9.271, 5.202, 10.04], [4.723, 3.605, 9.174], [4.757, 6.218, 9.955], [5.19, 1.047, 9.778], [10.488, 4.592, 6.87], [1.016, 7.548, 5.459], [10.075, 3.816, 9.794], [3.54, 8.05, 6.087], [9.413, 3.357, 7.013], [4.088, 6.76, 11.392], [4.232, 9.6, 14.053], [0.295, 0.471, 8.071], [10.114, 2.789, 11.0], [10.304, 8.426, 6.128], [5.486, 0.283, 17.579], [1.853, 0.997, 6.032], [2.265, 9.012, 10.901], [7.886, 7.222, 10.621], [3.796, 2.467, 14.323], [8.153, 2.594, 13.226], [8.305, 1.002, 13.816], [9.912, 2.078, 6.146], [6.963, 6.157, 6.089], [6.055, 4.32, 11.266], [1.011, 4.45, 9.332], [3.625, 4.202, 6.191], [1.872, 6.428, 7.59], [2.004, 9.811, 12.338], [7.648, 8.39, 9.519], [2.616, 7.452, 11.121], [5.598, 4.85, 9.717], [7.196, 0.157, 12.962], [3.558, 1.579, 7.96], [3.666, 2.724, 5.501], [2.791, 2.101, 10.554], [4.989, 9.903, 9.482], [1.896, 9.901, 15.086], [4.324, 0.111, 5.886], [2.386, 6.914, 6.106], [5.187, 4.408, 6.558], [7.48, 7.823, 7.992], [9.01, 6.198, 11.298], [4.714, 9.126, 6.43], [2.556, 3.998, 7.414], [0.941, 9.405, 10.049], [9.158, 3.892, 13.439], [5.157, 4.59, 12.704], [4.769, 3.017, 13.102], [6.7, 4.818, 6.935], [1.29, 4.928, 7.826], [10.046, 7.099, 12.103], [8.856, 9.515, 9.488], [6.476, 5.744, 23.511], [1.226, 8.498, 21.751], [0.899, 4.081, 15.438], [1.218, 5.77, 21.559], [9.908, 9.69, 19.907], [0.246, 3.416, 13.483], [5.518, 5.606, 16.989], [4.73, 8.5, 21.739], [4.729, 0.525, 21.554], [6.477, 0.494, 23.507], [7.817, 2.063, 18.216], [2.974, 5.745, 23.505], [9.979, 9.618, 22.048], [8.225, 1.781, 23.144], [6.866, 3.475, 15.612], [8.225, 7.03, 23.141], [1.24, 0.432, 19.354], [1.163, 5.99, 15.096], [0.938, 9.749, 17.78], [4.726, 1.783, 23.138], [4.725, 3.248, 21.748], [3.516, 7.982, 19.165], [5.301, 7.274, 19.047], [9.976, 8.183, 23.576], [2.747, 3.482, 14.974], [8.316, 0.494, 19.426], [6.474, 8.185, 23.563], [4.996, 4.853, 18.722], [4.726, 7.035, 23.132], [2.14, 6.857, 18.356], [6.474, 2.935, 23.572], [10.157, 1.695, 19.22], [1.222, 3.246, 21.748], [9.973, 5.741, 23.511], [8.232, 8.495, 21.75], [9.748, 8.43, 18.092], [9.972, 4.365, 22.041], [9.973, 2.933, 23.568], [6.596, 4.708, 19.892], [0.817, 4.42, 17.569], [8.292, 5.814, 19.355], [2.973, 4.366, 22.041], [2.683, 1.369, 18.416], [2.98, 8.184, 23.562], [1.194, 5.364, 19.29], [9.98, 0.492, 23.52], [6.963, 5.42, 15.648], [3.081, 4.653, 19.752], [2.974, 2.934, 23.568], [2.979, 9.617, 22.037], [8.232, 0.519, 21.563], [4.727, 5.77, 21.555], [4.642, 1.69, 15.444], [1.224, 1.781, 23.14], [2.981, 0.493, 23.505], [2.824, 1.331, 13.572], [9.197, 4.705, 14.881], [6.583, 10.002, 19.874], [6.448, 1.927, 16.643], [6.476, 4.366, 22.042], [8.223, 3.241, 21.748], [1.223, 7.032, 23.14], [9.876, 4.373, 19.843], [8.364, 4.846, 17.608], [8.224, 5.769, 21.559], [9.578, 3.21, 17.951], [10.168, 6.819, 19.25], [2.905, 9.702, 19.98], [1.222, 0.523, 21.559], [5.225, 3.027, 18.069], [6.483, 9.618, 22.037], [6.282, 8.805, 17.836], [3.818, 5.351, 12.204], [5.857, 5.286, 13.929], [6.476, 1.867, 11.648], [6.127, 8.506, 15.996], [10.191, 0.16, 15.845], [3.425, 0.257, 16.711], [4.729, 1.333, 19.492], [10.364, 2.432, 16.302], [9.867, 0.622, 13.573], [3.784, 8.761, 17.432], [1.969, 7.742, 16.227], [7.863, 7.497, 18.368], [8.325, 9.879, 17.754], [6.206, 8.607, 13.828], [9.796, 6.899, 14.288], [7.712, 7.043, 14.572], [10.143, 8.146, 16.161], [1.038, 1.734, 12.089]]}, "structure_after_r2SCAN": {"cell_angstrom": [10.5, 10.5, 29.0], "elements": "O O Si O O O O Si O O O Si O O O Si O Si Si O O O O O O O Si O Si Si O O O Si O O Si O Si O Si O O O O Si O O Si O Si O O O O Si O O Si O O Si Si O O Si Si O Si Si O O O O Hf O O O O O O O O O Hf Hf O Hf Hf O O Hf O Hf O O O Hf O Hf Hf O O O O O O Hf Hf O O O Hf Hf O O Hf O Hf O O Hf O O O Hf O O O O Hf Hf O Hf O O O Hf O O O O Hf Hf O O Ca O Ca Sm Ca O O O Ca O O Sm Sm O O Sm", "tags": "100010011000011001001011001001101010111110011001111100111000010011110011221211122212221211122112112121212221221112121211222212211112221121112121111111111111111111", "positions_angstrom": [[6.379, 9.305, 10.017], [10.329, 9.98, 5.65], [3.38, 1.358, 6.353], [6.757, 5.049, 8.546], [8.069, 0.999, 15.214], [6.169, 8.656, 5.849], [4.841, 9.188, 8.032], [2.982, 10.166, 13.628], [5.079, 7.752, 11.974], [3.032, 5.545, 5.424], [8.821, 7.913, 5.726], [7.364, 7.682, 6.393], [7.902, 3.769, 6.578], [8.832, 5.152, 12.323], [3.594, 9.663, 10.193], [0.332, 0.782, 6.468], [10.494, 8.426, 7.758], [3.943, 2.176, 9.402], [10.331, 9.633, 8.847], [9.469, 2.91, 8.574], [9.243, 5.262, 9.864], [4.723, 3.605, 9.174], [4.69, 6.223, 9.807], [5.213, 1.067, 9.756], [10.488, 4.592, 6.87], [1.016, 7.548, 5.459], [10.056, 3.861, 9.762], [3.54, 8.05, 6.087], [9.413, 3.357, 7.013], [4.076, 6.78, 11.251], [4.323, 9.466, 14.051], [0.295, 0.471, 8.071], [10.031, 2.87, 10.99], [10.304, 8.426, 6.128], [5.794, 0.407, 17.374], [1.853, 0.997, 6.032], [2.274, 8.994, 10.835], [7.866, 7.262, 10.606], [4.052, 2.471, 14.099], [8.348, 2.705, 13.12], [8.436, 1.1, 13.645], [9.912, 2.078, 6.146], [6.963, 6.157, 6.089], [6.178, 4.485, 11.171], [1.016, 4.453, 9.332], [3.625, 4.202, 6.191], [1.872, 6.428, 7.59], [2.098, 9.729, 12.301], [7.642, 8.424, 9.499], [2.591, 7.424, 10.969], [5.582, 4.885, 9.664], [7.303, 0.328, 12.762], [3.558, 1.579, 7.96], [3.666, 2.724, 5.501], [2.799, 2.128, 10.488], [4.996, 9.926, 9.469], [2.02, 10.098, 14.921], [4.324, 0.111, 5.886], [2.386, 6.914, 6.106], [5.187, 4.408, 6.558], [7.48, 7.823, 7.992], [9.094, 6.274, 11.126], [4.714, 9.126, 6.43], [2.556, 3.998, 7.414], [0.94, 9.465, 10.044], [9.395, 3.972, 13.296], [5.314, 4.744, 12.62], [5.016, 3.142, 12.952], [6.7, 4.818, 6.935], [1.29, 4.928, 7.826], [10.216, 7.218, 11.727], [8.851, 9.544, 9.466], [6.818, 5.884, 23.268], [1.568, 8.638, 21.507], [1.167, 4.18, 15.243], [1.56, 5.911, 21.316], [10.252, 9.825, 19.678], [0.474, 3.477, 13.317], [5.795, 5.737, 16.792], [5.072, 8.64, 21.495], [5.07, 0.665, 21.31], [6.818, 0.634, 23.263], [8.108, 2.194, 17.983], [3.316, 5.886, 23.261], [10.321, 9.758, 21.804], [8.566, 1.921, 22.9], [7.114, 3.627, 15.386], [8.567, 7.17, 22.897], [1.551, 0.606, 19.167], [1.532, 6.061, 14.851], [1.31, 9.94, 17.567], [5.068, 1.923, 22.894], [5.067, 3.389, 21.505], [3.841, 8.09, 18.952], [5.637, 7.395, 18.847], [10.318, 8.323, 23.332], [2.955, 3.414, 14.772], [8.647, 0.624, 19.175], [6.816, 8.326, 23.319], [5.309, 4.993, 18.53], [5.068, 7.175, 22.889], [2.441, 7.005, 18.112], [6.816, 3.075, 23.328], [10.452, 1.842, 19.005], [1.564, 3.386, 21.504], [10.315, 5.881, 23.268], [8.574, 8.635, 21.507], [10.123, 8.561, 17.889], [10.313, 4.505, 21.797], [10.314, 3.073, 23.325], [6.936, 4.834, 19.654], [1.105, 4.55, 17.328], [8.612, 5.97, 19.128], [3.314, 4.506, 21.797], [2.979, 1.616, 18.32], [3.321, 8.325, 23.318], [1.508, 5.5, 19.042], [10.321, 0.633, 23.276], [7.274, 5.553, 15.502], [3.4, 4.823, 19.523], [3.315, 3.074, 23.324], [3.321, 9.758, 21.793], [8.573, 0.659, 21.319], [5.069, 5.91, 21.312], [4.947, 1.744, 15.207], [1.566, 1.922, 22.896], [3.322, 0.634, 23.261], [3.188, 1.298, 13.29], [9.505, 4.81, 14.722], [6.931, 10.128, 19.631], [6.692, 2.074, 16.435], [6.818, 4.507, 21.799], [8.564, 3.382, 21.504], [1.565, 7.172, 22.896], [10.192, 4.512, 19.598], [8.646, 4.996, 17.378], [8.565, 5.91, 21.315], [9.854, 3.339, 17.743], [10.495, 6.949, 19.046], [3.24, 9.831, 19.722], [1.563, 0.663, 21.315], [5.513, 3.167, 17.853], [6.824, 9.758, 21.794], [6.593, 8.926, 17.625], [3.909, 5.402, 12.136], [6.025, 5.51, 13.794], [6.671, 2.045, 11.475], [6.483, 8.547, 15.802], [10.362, 0.264, 15.677], [3.605, 0.395, 16.557], [5.073, 1.473, 19.28], [10.613, 2.53, 16.103], [9.964, 0.62, 13.387], [4.143, 8.854, 17.233], [2.357, 7.833, 15.954], [8.218, 7.66, 18.156], [8.721, 10.026, 17.504], [6.416, 8.622, 13.578], [10.149, 7.055, 14.006], [8.026, 7.113, 14.34], [10.524, 8.247, 15.976], [1.1, 1.698, 11.964]]}, "notes_on_the_results": {"known_limit": "Where our DFT code holds a lanthanide's 4f shell in the core, it uses pslibrary's PAW files with an added f projector. That projector was set by agreement with VASP, so a repeat in VASP isn't wholly independent. "}, "run_times": ["melt and quench of 2 cells with the learned potential PET-MAD, 64 runs (162 atoms): 2,143 to 5,808 s each on 4 vCPUs (AMD EPYC, Intel Xeon).", "r²SCAN relaxation in our DFT code, 128 runs (162 atoms): 126 to 911 s each on 16 vCPUs (AMD EPYC, Intel Xeon).", "HSE06 single point in our DFT code, 4 runs (162 atoms): 661 to 1,191 s each on 16 vCPUs (AMD EPYC, Intel Xeon)."]}